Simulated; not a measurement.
{"formula": "LaAlH6", "space_group": "R-3m", "property": "Seebeck coefficient against doping and temperature", "of": {"carriers": "holes"}, "method": {"name": "Boltzmann equation at a constant relaxation time, on r²SCAN's bands with spin–orbit coupling", "program": "The DFT code and BoltzTraP2 26.3.1", "known_error": "In our only tests with gaps over 1 eV in r²SCAN, on three oxides and TiCoSb, whose gaps reach 2.2 eV, it fell short of all 14 measured coefficients, typically by a third."}, "notes": ["BoltzTraP2 interpolated the bands from 441 k-points that symmetry leaves distinct, and misses further points near the edges by about 1 meV.", "Each mass is that of one parabolic band with as many holes and the same conductivity or Seebeck coefficient.", "The values without an axis are for grains of all orientations side by side.", "While one sign of carrier conducts, the coefficient depends on how the relaxation time changes with energy, and not on its length. The second set of values has scattering in proportion to the density of states, which in doped crystals missed measurements by more, nearly always falling short, and sometimes had the wrong sign.", "Doping only moves the Fermi level in the static crystal's bands, which is crude at 10²¹ per cm³. Phonon drag and polarons are left out, and whether the crystal can be so doped or so heated isn't calculated.", "The remaining notes are on the crystal's structure and ground state.", "The gap in r²SCAN is typically 20 to 30% too narrow, by our tests."], "caution": "Some of these results are doubtful; see the notes after them.", "structure": {"cell": {"a": 6.522, "c": 6.298}, "sites": [["La", "3a", 0, 0, 0], ["Al", "3b", 0, 0, 0.5], ["H", "18h", 0.1175, 0.8825, 0.6741]], "relaxed_in": "r²SCAN", "starting_structure": "a calculated one from the Materials Project"}, "values": {"net_doping_per_cm3": [1e+18, 1e+19, 1e+20, 1e+21], "seebeck_coefficient_microvolt_per_K": {"300 K": [608, 411, 219, 70], "600 K": [699, 501, 305, 132], "900 K": [760, 562, 365, 185]}, "seebeck_coefficient_with_scattering_by_density_of_states_microvolt_per_K": {"300 K": [562, 365, 178, 42], "600 K": [647, 449, 254, 80], "900 K": [696, 498, 301, 117]}, "seebeck_coefficient_by_axis_microvolt_per_K": {"a": {"300 K": [610, 412, 220, 70], "600 K": [699, 501, 305, 131], "900 K": [757, 558, 362, 179]}, "c": {"300 K": [605, 407, 215, 67], "600 K": [697, 499, 304, 137], "900 K": [769, 571, 375, 200]}}, "conductivity_over_relaxation_time_1e18_per_ohm_m_s": {"300 K": [0.03, 0.3, 3.0, 28], "600 K": [0.029, 0.28, 2.8, 27], "900 K": [0.027, 0.27, 2.6, 25]}, "conductivity_over_relaxation_time_by_axis_1e18_per_ohm_m_s": {"a": {"300 K": [0.032, 0.32, 3.2, 30], "600 K": [0.031, 0.31, 3.0, 29], "900 K": [0.028, 0.28, 2.8, 27]}, "c": {"300 K": [0.026, 0.26, 2.6, 23], "600 K": [0.024, 0.24, 2.4, 22], "900 K": [0.023, 0.23, 2.3, 22]}}, "fermi_level_below_the_valence_band_top_eV": {"300 K": [-0.12, -0.06, 0.01, 0.14], "600 K": [-0.29, -0.17, -0.05, 0.12], "900 K": [-0.49, -0.31, -0.13, 0.09]}, "conductivity_mass_in_electron_masses": {"300 K": [0.93, 0.94, 0.94, 1.0], "600 K": [0.99, 0.99, 0.99, 1.1], "900 K": [1.1, 1.1, 1.1, 1.1]}, "seebeck_mass_in_electron_masses": {"300 K": [2.4, 2.4, 2.4, 2.4], "600 K": [2.5, 2.5, 2.5, 2.6], "900 K": [2.6, 2.6, 2.6, 2.8]}, "highest_power_factor_over_relaxation_time_1e10_W_per_m_K2_s": {"300 K": 17, "600 K": 47, "900 K": 85}, "doping_at_that_power_factor_per_cm3": {"300 K": 3e+20, "600 K": 1e+21, "900 K": 1e+21}, "seebeck_coefficient_at_that_power_factor_microvolt_per_K": {"300 K": 139, "600 K": 132, "900 K": 185}, "gap_of_these_bands_eV": 2.95}, "ground_state": {"method": "r²SCAN", "program": "dft", "energy_above_hull_meV_per_atom": 0, "magnetic_order": "none"}, "notes_on_the_results": {"notes": ["The bands have a gap of 2.95 eV, against a gap of 2.95 eV without spin–orbit coupling. r²SCAN puts empty f bands too low and filled ones too high, so these results would be unreliable if the narrow f bands of La lay near a band edge, which this calculation doesn't tell.", "Within 0.3 eV of their top, the valence bands have maxima at the zone-boundary point k = (0.5, 0, 0.5) (3 valleys). Here k is in the reciprocal axes of the conventional cell. Valleys with a barrier of under 15 meV between them count as one.", "The highest power factor is sought among the dopings of 10¹⁷ to 10²¹ per cm³ that give the coefficient the carriers' own sign, and leave the Fermi level within 0.5 eV of the gap. At 600 and 900 K it is still rising at one of those limits."]}, "run_times": {"this_property": ["r²SCAN+SOC single point with band energies, 3 runs (8 atoms, 128 k-points): from 5 s (bands at 72 k-points) to 9 s (bands at 235 k-points) on 16 vCPUs (AMD EPYC), summing to 21 s.", "BoltzTraP2, band interpolation and Boltzmann transport (8 atoms, 6 bands, 441 irreducible k-points): 8 s on 4 vCPUs (AMD EPYC).", "BoltzTraP2, band interpolation and search for valleys (8 atoms, 6 bands, 441 irreducible k-points): 5 s on 4 vCPUs (AMD EPYC).", "Together these used 6.5 vCPU-minutes."]}}